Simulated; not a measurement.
{"formula": "C10H10F3NO7", "space_group": "P-1", "property": "effective masses", "method": {"name": "r²SCAN+rVV10 without spin–orbit coupling or phonons, as the bare bands' conductivity masses, averaged over each edge's carriers at 300 K", "program": "The DFT code and BoltzTraP2 26.3.1"}, "notes": ["A carrier's mass is the harmonic mean over directions.", "The distance to the next band is the least at one k-point, among the states within 0.1 eV of the edge.", "A density-of-states mass gives the effective density of states at 300 K, and can lie under the conductivity mass where a band isn't parabolic.", "Values are capped at 50 mₑ. A heavier mass is only rough, and the interpolation's noise can make it far too light.", "Coordinates of k are in the reciprocal axes of the conventional cell.", "The remaining notes are on the crystal's structure and ground state.", "In a crystal of molecules, the gap in r²SCAN+rVV10 was typically 35 to 45% narrower than by G₀W₀ in our tests."], "values": {"electron_mass_mₑ": 18, "electron_masses_by_direction_mₑ": {"at 2° from a": 6.7, "at 9° from b": "over 50", "at 5° from the normal to the ab plane": "over 50"}, "electron_density_of_states_mass_mₑ": 15, "effective_density_of_conduction_states_at_300_K_per_cm3": 1.4e+21, "conduction_bottom_at": "near k = (−0.04, 0.06, 0.47)", "distance_to_the_next_conduction_band_eV": 0.0, "hole_mass_mₑ": 18, "hole_masses_by_direction_mₑ": {"at 18° from a": 9.1, "at 13° from [110]": 17, "normal to the ab plane": "over 50"}, "hole_density_of_states_mass_mₑ": 14, "effective_density_of_valence_states_at_300_K_per_cm3": 1.3e+21, "valence_top_at": "near k = (−0.04, 0.06, 0.47)", "distance_to_the_next_valence_band_eV": 0.0}, "structure": {"cell": {"a": 5.011, "b": 7.076, "c": 16.242, "alpha": 99.56, "beta": 96.36, "gamma": 96.09}, "sites": [["C", "2i", 0.0521, 0.2461, 0.1352], ["C", "2i", 0.1167, 0.5572, 0.6174], ["C", "2i", 0.1452, 0.4343, 0.6854], ["C", "2i", 0.1702, 0.551, 0.7735], ["C", "2i", 0.3584, 0.1226, 0.6885], ["C", "2i", 0.3735, 0.3216, 0.57], ["C", "2i", 0.3824, 0.3241, 0.6647], ["C", "2i", 0.405, 0.8073, 0.1707], ["C", "2i", 0.4217, 0.9934, 0.3432], ["C", "2i", 0.4219, 0.7694, 0.0753], ["H", "2i", 0.0364, 0.338, 0.088], ["H", "2i", -0.0437, 0.3348, 0.6756], ["H", "2i", 0.1154, 0.8704, 0.8787], ["H", "2i", 0.246, 0.1917, 0.1389], ["H", "2i", 0.1646, 0.0406, 0.6582], ["H", "2i", 0.1834, 0.1474, 0.803], ["H", "2i", 0.2409, 0.1985, 0.5317], ["H", "2i", 0.2584, 0.2195, 0.3339], ["H", "2i", 0.4318, 0.5905, 0.301], ["H", "2i", 0.4307, 0.6687, 0.4523], ["O", "2i", -0.0129, 0.6917, 0.6142], ["O", "2i", 0.0467, 0.3589, 0.2174], ["O", "2i", 0.1816, 0.7898, 0.1948], ["O", "2i", 0.2571, 0.4956, 0.5561], ["O", "2i", 0.2816, 0.9448, 0.3944], ["O", "2i", 0.3585, 0.5591, 0.8278], ["O", "2i", 0.409, 0.1538, 0.3118], ["N", "2i", 0.3616, 0.1359, 0.7791], ["F", "2i", 0.2883, 0.598, 0.0394], ["F", "2i", 0.3048, 0.9045, 0.0403], ["F", "2i", 0.3227, 0.2235, 0.9424]], "relaxed_in": "r²SCAN+rVV10", "starting_structure": "a measured one from the Crystallography Open Database"}, "ground_state": {"method": "r²SCAN+rVV10", "program": "dft", "energy_above_hull_meV_per_atom": 225, "magnetic_order": "none"}, "notes_on_the_results": {"notes": ["Electrons, whose edge lies at a point near k = (−0.04, 0.06, 0.47): 6.68 mₑ at 2° from a, 100 at 9° from b and 290 at 5° from the normal to the ab plane, with a harmonic mean of 18.4. Their density-of-states mass, with all bands and valleys, is 14.8 mₑ. At the edge's own wavevector, the next band lies 0.01 eV higher. Among the states within 0.1 eV of the edge, that vertical distance falls to zero.", "Holes, whose edge lies at a point near k = (−0.04, 0.06, 0.47): 9.10 mₑ at 18° from a, 17.1 at 13° from [110] and 1900 normal to the ab plane, with a harmonic mean of 17.8. Their density-of-states mass, with all bands and valleys, is 13.8 mₑ. At the edge's own wavevector, the next band lies 0.02 eV lower. Among the states within 0.1 eV of the edge, that vertical distance falls to zero.", "The remaining notes are on the crystal's structure and ground state.", "Its volume ends 10% smaller than in the measured structure from which it began. The calculation leaves out thermal and zero-point expansion."], "on_the_method": {"known_error": "We have no test on crystals of molecules or on bands as narrow as its electrons' and holes', whose masses depend strongly on the functional, and whose real carriers often hop as small polarons."}}, "run_times": {"this_property": ["r²SCAN+rVV10 single point with band energies, 5 runs (62 atoms, 24 k-points): from 12 s (bands at 52 k-points) to 56 s (bands at 320 k-points) on 16 vCPUs, summing to 2.6 min.", "BoltzTraP2, band interpolation and Boltzmann transport (62 atoms, 11 bands, 217 irreducible k-points): 5 s on 4 vCPUs (AMD EPYC).", "Together these used 42 vCPU-minutes."]}}